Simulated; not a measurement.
{"formula": "Zr3Fe20B6", "space_group": "Fm-3m", "property": "plasma frequency and Fermi velocity", "method": {"name": "r²SCAN", "program": "The DFT code and BoltzTraP2 26.3.1", "known_error": "In our tests on 28 metals, its plasma frequencies missed the measured ones by 13% in the median and were mostly too high, most of all in the magnets Fe and FeSn, at 1.7 and 2.6 times the measured."}, "notes": ["BoltzTraP2 interpolated the bands from 165 irreducible k-points. The sums over the Fermi surface are at 300 K, without spin–orbit coupling. The plasma frequency is Drude's, unscreened. All electrons are taken to have one mean free path λ, which isn't calculated. Correlations that make electrons heavier are left out.", "These are the figures of the magnetic order that is given, and can change much with that order.", "The remaining notes are on the crystal's structure and ground state.", "r²SCAN puts the magnetic metals Cr, Fe and Co too low in energy beside many of their compounds, so one that has been made can seem unstable, most of all where that element is among its competing phases.", "r²SCAN can give a metal moments that are too large, or that the real one lacks, and can choose the wrong order."], "structure": {"cell": {"a": 10.902}, "sites": [["Zr", "4a", 0, 0, 0], ["Zr", "8c", 0.25, 0.25, 0.25], ["Fe", "32f", 0.3878, 0.3878, 0.3878], ["Fe", "48h", 0, 0.1758, 0.1758], ["B", "24e", 0.2669, 0, 0]], "relaxed_in": "r²SCAN", "starting_structure": "a calculated one from the Alexandria database"}, "values": {"plasma_frequency_eV": 2.26, "rms_fermi_velocity_1e5_m_per_s": 1.94, "resistivity_times_mean_free_path_1e-16_ohm_m2": 22.7, "spin_polarisation_of_current_percent": 42}, "ground_state": {"method": "r²SCAN", "program": "dft", "energy_above_hull_meV_per_atom": 137, "magnetic_order": "ferrimagnetic"}, "notes_on_the_results": {"notes": ["The mean plasma frequency is 1.91 eV for the majority spin and 1.22 eV for the minority spin, which add in squares. In these sums the two spins have 0.16 and 0.42 states per eV and atom, with root-mean-square velocities of 3.12 and 1.22 × 10⁵ m/s. With one relaxation time, the current's spin polarisation is 42%, in favour of the majority spin."]}, "run_times": {"this_property": ["r²SCAN single point with band energies, 10 runs (29 atoms, 7×7×7 k-mesh, spin-polarised): from 42 s (bands at 16 k-points) to 3.7 min (bands at 160 k-points) on 16 vCPUs, summing to 21 min.", "BoltzTraP2, band interpolation and Boltzmann transport, 4 runs (29 atoms, 21 bands): from 7 s (16 irreducible k-points) to 11 s (165 irreducible k-points) on 4 vCPUs, summing to 32 s.", "Together these used 5.7 vCPU-hours."]}}